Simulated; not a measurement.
{"material": "amorphous Al₇₀B₃₀ oxide", "family": "silicate glasses and oxynitrides", "design": {"base": "Al", "second": "B", "second_percent": 30, "third": null, "third_percent": 0, "fourth": null, "fourth_percent": 0, "nitrogen": 0}, "nominal_atomic_percent": {"Al": 28.0, "B": 12.0, "O": 60.0}, "method": "One cell of this glass, which learned potentials quenched from the melt and DFT then relaxed. One cell's values scatter about the glass's. Springs kept the hot anions from pairing. So fast a quench leaves more disorder than a real glass has, and the composition may really crystallise or unmix. VASP then calculated the cells in r²SCAN+rVV10 at one k-point, without spin. A cell counts as relaxed if no force is over 0.15 eV/Å. A learned potential proposes how the ions follow a strain or a field, and directions in which it slides are pinned. That can leave one cell's modulus a fifth too high. The moduli are Voigt's averages, an upper bound. Neighbours are counted within 1.32 times the cation's usual distance to its three nearest anions, and their means are over the cations. The mean bond length averages each kind of bond's median. The formation energy is from the elements' crystals and molecules, whose runs had their own cutoff and k-meshes, with no correction. The electrons' responses are plain r²SCAN's. The spectrum is of independent electrons on a finer mesh, with the empty bands raised by HSE06's shift. Tauc's line is fitted where α is 30,000 to 200,000 per cm, and no gap is given where it ends well below the cells' lowest transitions. The index is at 633 nm, from ε∞ in a finite field, with that spectrum's dispersion.", "check_against_measurements": {"summary": "Against measurements on dense films and bulk glasses of oxides and oxynitrides, this method's mean error, and its root-mean-square error in a change, were: density 1% low and 5% (45 cases); Young's modulus 18% low and 21% (29 cases); index 1% high and 3% (34 cases); dielectric constant κ 3% low and 37% (76 cases); Tauc gap 13% low and 23% (31 cases, and 1 with no value). Over amorphous materials of all sorts, they were 1% high and 2% for 50 bond lengths, and 1% high and 13% for 53 coordination numbers. No formation energy or thermal conductivity was compared.", "properties": {"density": {"bar": "met", "least_change_taken_as_resolved": "12%"}, "Young's modulus": {"bar": "missed, with an error in a change of 21% (23% among films), against a bar of 11% and 64% for predicting no change", "least_change_taken_as_resolved": "26%"}, "refractive index": {"bar": "missed, with an error in a change of 4.1% among films, against a bar of 3.5% and 19% for predicting no change", "least_change_taken_as_resolved": "7%"}, "dielectric constant κ": {"bar": "missed, with an error in a change of 37% (45% among films), against a bar of 15% and 90% for predicting no change", "least_change_taken_as_resolved": "57%"}, "Tauc gap": {"bar": "missed, with an error in a change of 23%, against a bar of 9% and 39% for predicting no change", "least_change_taken_as_resolved": "26%"}, "mean bond length": {"bar": "missed, with an error in a change of 2.7% among films, against a bar of 2% and 22% for predicting no change", "least_change_taken_as_resolved": "4%"}, "mean coordination number": {"bar": "missed, with an error in a change of 13% (15% among films), against a bar of 10% and 69% for predicting no change", "least_change_taken_as_resolved": "17%"}}}, "atoms_in_the_cell": {"Al": 28, "B": 12, "O": 60}, "density_g_per_cm3": 2.837, "youngs_modulus_gpa": 119.775, "mean_coordination": 4.225, "mean_bond_length_angstrom": 1.716, "formation_energy_ev_per_atom": -3.011, "static_dielectric_constant": 7.135, "refractive_index": 1.621, "tauc_gap_ev": 6.358, "bulk_modulus_gpa": 91.403, "shear_modulus_gpa": 46.729, "electronic_dielectric_constant": 2.593, "hse06_gap_between_levels_at_gamma_ev": 5.905, "failures": [], "structure_from_the_learned_potential": {"cubic_cell_side_angstrom": 10.27, "positions_angstrom": {"Al": [[5.057, 7.893, 1.134], [6.431, 5.051, 5.613], [2.431, 4.236, 10.234], [9.92, 1.11, 3.957], [7.866, 9.141, 2.744], [1.733, 2.391, 5.246], [9.33, 2.051, 6.845], [0.102, 8.212, 3.572], [8.457, 0.796, 9.69], [5.443, 1.468, 8.794], [6.12, 6.413, 8.866], [2.033, 7.042, 1.692], [0.803, 4.573, 7.431], [5.54, 7.986, 4.953], [1.401, 6.878, 8.82], [0.213, 7.322, 6.426], [1.196, 5.298, 4.428], [2.827, 9.714, 2.238], [10.166, 8.509, 0.941], [0.389, 9.88, 8.589], [5.822, 0.081, 1.114], [9.587, 3.819, 0.937], [4.049, 3.252, 4.272], [2.048, 2.441, 2.137], [4.182, 9.483, 6.767], [7.161, 2.661, 4.143], [4.44, 0.642, 4.196], [5.125, 3.014, 1.391]], "B": [[5.854, 9.272, 9.111], [7.857, 1.883, 1.949], [6.942, 2.687, 6.94], [5.008, 5.676, 3.389], [4.387, 5.36, 0.866], [8.863, 4.534, 3.634], [7.862, 7.476, 5.067], [4.042, 6.894, 7.455], [2.117, 9.351, 5.215], [8.934, 5.491, 8.806], [2.872, 2.563, 7.986], [2.209, 1.182, 9.96]], "O": [[6.865, 6.749, 5.717], [3.02, 7.325, 8.224], [9.197, 7.294, 5.137], [4.319, 4.102, 0.155], [0.968, 7.299, 0.224], [8.888, 4.612, 2.303], [5.029, 5.038, 2.178], [1.17, 1.775, 3.435], [7.576, 4.417, 4.326], [9.37, 9.776, 3.717], [4.495, 0.209, 2.453], [5.209, 6.376, 0.221], [9.434, 4.821, 9.858], [6.423, 8.662, 1.834], [5.162, 9.715, 5.262], [1.187, 6.603, 3.222], [3.422, 8.106, 1.742], [0.182, 1.515, 5.61], [2.337, 3.972, 4.469], [9.654, 9.732, 10.113], [2.525, 9.826, 6.411], [1.984, 3.05, 7.039], [5.045, 7.0, 3.555], [5.145, 10.107, 8.072], [9.655, 3.62, 7.346], [6.194, 3.743, 6.646], [0.564, 8.324, 7.857], [1.925, 0.197, 9.12], [6.75, 2.802, 2.135], [5.534, 2.133, 4.305], [8.716, 2.149, 0.723], [6.884, 0.03, 9.678], [9.45, 0.86, 8.15], [6.971, 2.127, 8.18], [2.949, 5.662, 1.03], [4.906, 9.211, 10.228], [7.764, 2.118, 5.926], [4.344, 7.725, 6.336], [1.798, 5.075, 8.844], [9.945, 6.12, 7.973], [1.037, 8.484, 5.143], [1.23, 5.86, 6.122], [9.948, 4.465, 4.417], [4.124, 2.213, 7.845], [1.147, 3.586, 1.138], [6.381, 8.101, 8.655], [7.248, 8.436, 4.321], [2.773, 9.722, 4.061], [1.143, 8.943, 2.158], [2.289, 0.997, 1.062], [3.706, 2.891, 2.505], [5.205, 1.635, 0.283], [4.967, 4.846, 4.527], [3.342, 1.783, 5.036], [7.627, 5.653, 8.567], [7.433, 0.511, 1.944], [9.089, 7.926, 2.181], [4.919, 5.888, 7.686], [8.605, 2.06, 3.271], [2.363, 2.492, 9.394]]}}, "structure_relaxed_by_dft": {"cubic_cell_side_angstrom": 10.26, "positions_angstrom": {"Al": [[5.047, 7.888, 1.116], [6.412, 5.057, 5.626], [2.421, 4.233, 10.222], [9.912, 1.104, 3.96], [7.854, 9.132, 2.737], [1.734, 2.39, 5.237], [9.329, 2.044, 6.841], [0.092, 8.199, 3.574], [8.458, 0.802, 9.679], [5.443, 1.475, 8.793], [6.112, 6.393, 8.846], [2.025, 7.041, 1.691], [0.808, 4.571, 7.412], [5.523, 7.987, 4.946], [1.391, 6.869, 8.812], [0.21, 7.312, 6.419], [1.21, 5.295, 4.42], [2.823, 9.705, 2.231], [10.149, 8.495, 0.94], [0.389, 9.866, 8.575], [5.816, 0.08, 1.115], [9.577, 3.812, 0.94], [4.053, 3.249, 4.273], [2.048, 2.438, 2.139], [4.182, 9.494, 6.762], [7.159, 2.669, 4.149], [4.434, 0.645, 4.187], [5.124, 3.019, 1.394]], "B": [[5.868, 9.266, 9.101], [7.847, 1.884, 1.961], [6.939, 2.684, 6.944], [4.999, 5.672, 3.385], [4.377, 5.357, 0.857], [8.866, 4.537, 3.646], [7.85, 7.479, 5.061], [4.026, 6.886, 7.442], [2.114, 9.348, 5.209], [8.92, 5.466, 8.783], [2.873, 2.565, 7.976], [2.209, 1.174, 9.953]], "O": [[6.852, 6.753, 5.716], [3.009, 7.305, 8.223], [9.188, 7.301, 5.126], [4.307, 4.094, 0.151], [0.96, 7.289, 0.221], [8.897, 4.611, 2.311], [5.03, 5.034, 2.172], [1.165, 1.776, 3.434], [7.575, 4.427, 4.341], [9.357, 9.765, 3.717], [4.498, 0.2, 2.451], [5.2, 6.37, 0.205], [9.413, 4.812, 9.852], [6.419, 8.642, 1.817], [5.156, 9.715, 5.256], [1.184, 6.594, 3.218], [3.419, 8.099, 1.731], [0.189, 1.511, 5.61], [2.345, 3.97, 4.46], [9.651, 9.726, 10.105], [2.522, 9.826, 6.41], [1.986, 3.055, 7.027], [5.017, 6.997, 3.56], [5.164, 10.106, 8.057], [9.652, 3.613, 7.353], [6.191, 3.736, 6.645], [0.561, 8.314, 7.844], [1.92, 0.19, 9.114], [6.747, 2.814, 2.131], [5.535, 2.127, 4.296], [8.719, 2.142, 0.729], [6.89, 0.023, 9.684], [9.446, 0.855, 8.141], [6.978, 2.128, 8.191], [2.936, 5.655, 1.034], [4.898, 9.208, 10.209], [7.762, 2.114, 5.924], [4.337, 7.732, 6.334], [1.784, 5.067, 8.834], [9.929, 6.114, 7.955], [1.04, 8.472, 5.137], [1.239, 5.857, 6.113], [9.951, 4.464, 4.432], [4.126, 2.21, 7.845], [1.142, 3.571, 1.132], [6.388, 8.082, 8.648], [7.229, 8.435, 4.311], [2.767, 9.73, 4.05], [1.141, 8.924, 2.156], [2.294, 0.991, 1.068], [3.705, 2.882, 2.506], [5.203, 1.639, 0.287], [4.966, 4.837, 4.524], [3.345, 1.782, 5.038], [7.608, 5.619, 8.536], [7.415, 0.511, 1.963], [9.076, 7.914, 2.182], [4.911, 5.875, 7.658], [8.601, 2.063, 3.28], [2.358, 2.488, 9.387]]}}, "run_times": ["melt and quench on the learned potential PET-MAD-S 1.6 (with VASP's single points, to correct its pressure), 6 runs (100 atoms): 6,063 to 6,949 s each on 4 vCPUs (AMD EPYC).", "r²SCAN+rVV10 relaxation in VASP, 6 runs (100 atoms): 169 to 636 s each on 16 vCPUs (AMD EPYC, Intel Xeon).", "r²SCAN response to a field in VASP, 4 runs (100 atoms): 489 to 1,079 s each on 16 vCPUs (AMD EPYC, Intel Xeon).", "r²SCAN+rVV10 force constants in VASP, 4 runs (100 atoms): 440 to 625 s each on 16 vCPUs (AMD EPYC, Intel Xeon).", "r²SCAN+rVV10 elastic constants in VASP, 6 runs (100 atoms): 573 to 1,056 s each on 16 vCPUs (AMD EPYC, Intel Xeon).", "HSE06 levels in VASP, 4 runs (100 atoms): 70 to 123 s each on 16 vCPUs (AMD EPYC, Intel Xeon).", "r²SCAN optical spectrum in VASP, 4 runs (100 atoms): 321 to 545 s each on 16 vCPUs (AMD EPYC)."]}